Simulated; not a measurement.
{"subject": "A step of wet etching: the Ge–Sn bond of GeH₂(OH)–SnH₃, attacked in water by HO₂⁻, as an oxidant, with 3 further water molecules", "context": "The cluster is a free molecule that stands for one site of GeSn, with no lattice to hold it. The etchant is met in the SC-1 clean. Clusters and etchants are crossed systematically, so this needn't be a workable etch, and one step's rate isn't a film's etch rate.", "cluster_smiles": "[OH][GeH2:1][SnH3:2]", "etchant_smiles": "[O-:3][OH:4]", "numbered_atoms": "1 is the centre, 2 leaves it, and 3 or an atom like it attacks, and parts from 4. Protons on N, O, S and halogens are free to move, so the names are of the starting forms.", "total_charge": -1, "method": {"search": "A learned potential (OrbMol-v2), with a correction for the solvent that we fitted to DFT, searched at random for the complexes, intermediates and saddles, with protons passing directly or by way of the other molecules. It kept only paths on which the named etchant breaks the named bond, though a water may bind the centre too, and which leave the cluster's other bonds whole. So an attack by another of the molecules, on another bond or on a capping group may be faster. Most of that search ran on a quicker network that we taught to copy the potential, which then refined the lowest. All structures are closed shells, so no path by way of radicals, or of the solid's own electrons and holes, was searched.", "structures_and_vibrations": "B3LYP-D4 in PySCF, in a C-PCM continuum of water with SMD's radii (but at least 2 Å for metals), then converged the lowest candidates, followed each saddle downhill to both its ends by relaxations in short steps, and gave the vibrations, by differences of its forces. Its basis is def2-SVP on H to F, and def2-TZVP on heavier atoms without the main groups' f functions, with diffuse functions on N, chalcogens and halogens. Every structure, vibration and energy here is from DFT or beyond. ", "energies": "Final energies are single points by PySCF, in the def2-TZVPD basis with density fitting, in SMD's continuum of water at 25 °C, with SMD18's radii for Br and I and at least 2 Å for each metal. Elements past Kr have def2's scalar-relativistic core potentials, and there is no other relativity, no spin–orbit coupling and no counterpoise correction. The second continuum is C-PCM, with 1.2 times the van der Waals radii (1.32 Å for H, and at least 2.4 Å for metals) and no surface tensions. The values in a vacuum are on the same structures. There most ions with two or more negative charges don't bind their last electrons, which only the basis holds in. CCSD(T) is a composite estimate of its basis limit in a vacuum, with ωB97M-V's solvation energy added: Hartree–Fock in quadruple zeta, MP2's correlation extrapolated from triple and quadruple zeta (both by PySCF), and Psi4's DLPNO-CCSD(T) less its local MP2 in triple zeta, with its normal cut-offs, but for a tight one on pairs and looser ones on triples. The bases are jun-cc-pV(n+d)Z for H, B to F and Al to Cl, cc-pwCVnZ for the d block, and aug-cc-pwCVnZ less its highest diffuse shell for the heavier p block, with core potentials from Cu on. The d block's outer cores and the heavier p block's d shells are correlated, and other cores are frozen. On 14 small reactions of ours, the local approximation was 0.014 eV (0.6% of their mean size) from canonical CCSD(T) on average, and at most 0.04 eV (3%), and bound every complex a little too weakly.", "charges_and_bond_orders": "Charges, Wiberg's bond orders (both in intrinsic atomic orbitals) and frontier levels are ωB97M-V's in SMD. Atoms are numbered by their lines in that point's own structure, and angles are in degrees.", "free_energies": "A free energy adds to each method's energy the zero-point and thermal terms of a rigid rotor and harmonic oscillator, with Grimme's free-rotor entropy for soft modes, at 1 mol/L. Each state is the lowest arrangement that was found for it, with no symmetry number or entropy of conformers, so values are for one bond. Changes of conformer and of hydrogen bonds, the moves of protons away from an intermediate's centre or within the reactants' and products' complexes, and a metal's uptake of water are all taken to be fast.", "barriers_and_rates": "The barrier is the largest rise in free energy along the path, from the separate reactants, their complex, or any intermediate that is reached before that rise's top. B3LYP-D4, with estimated thermal terms, judges which minima off the path are so reached. But where such a minimum seemed deep enough to raise the barrier, and its way in lay within about 30 kJ/mol of that top, ωB97M-V at 25 °C settles it for all methods. Every method's barrier is along the path that is lowest by ωB97M-V, which needn't be its own lowest. Rates are Eyring's, with no tunnelling or recrossing. The continuum is that of pure water at 25 °C at every temperature, which is a rough stand-in for a hot or concentrated bath, and its own entropy is counted in the energy. Bringing molecules together costs a gas's entropy here, so a barrier from the separate reactants probably grows too fast with temperature, by roughly 15 kJ/mol in 100 K, and these rates give no reliable activation energy."}, "known_errors": "These calculations missed their check against measurements, in every method. On 31 measured rates of molecules in water, ωB97M-V's barriers are 13 kJ/mol (17%) off on average, which is over a hundredfold in rate. It orders 49 of 53 clearly different pairs of molecules' rates rightly, but its differences are about as far off as the measured ones are large. Against 19 etch rates of Si, Ge and their compounds, each taken as one site's barrier, it's 27 kJ/mol (30%) off, and orders only 16 of 21 clear pairs rightly, so it doesn't predict selectivities. Its 22 activation energies are 30 kJ/mol (51%) too low on average. No molecule tested an oxidation, fluoride's attack on Si, or any bond of Si or Ge but Si–O, and nothing tested HfO₂, ZrO₂, a low-k film or any III–V compound but AlN. In our oxidations by peroxides, ωB97M-V is on average 14 kJ/mol (about 12% of the barrier) above CCSD(T) at 100 highest saddles whose O–O is over 1.7 Å, by up to 49, but on average level with it at 292 shorter ones. So a barrier with a long O–O is probably too high, and its choice between two mechanisms with unlike O–O lengths is unreliable. The products' complex is the lowest oxidised form that was found, which may lie further steps beyond the last saddle. In our own tests, three new searches in place of the one, with an earlier and less thorough way of following them up, moved 102 barriers by 4 kJ/mol (6%) on average, 13 of them by over 10, and by at most 26. Converging and vibrating the structures again in a triple-zeta basis on every atom moved 21 smaller cases' barriers by 1.2 kJ/mol (1.4%) on average, and by at most 4. The forces leave out the grid's response. Adding it, on a finer grid, moved 34 structures' free energies by 0.3 kJ/mol on average (0.4% of a typical barrier), and by at most 3.", "separate_reactants": {"about": "The zero of every level is the cluster alone at 1 mol/L, and the etchant together with its waters at 1 mol/L, each in the continuum. The etchant's waters are arranged as in a further search, for forms with fewer hydrogen bonds, whose softer vibrations lower the free energy. ", "cluster": {"centre": "Ge2", "centre's_charge": 0.6, "centre's_neighbours": [{"atoms": "Ge2–Sn3", "group": "SnH₃, which leaves", "length_ang": 2.619, "bond_order": 0.94, "charge": 0.57}, {"atoms": "Ge2–O1", "group": "OH", "length_ang": 1.839, "bond_order": 0.73, "charge": -0.9, "hydrogen_bonds_accepted": 0, "angle_from_the_leaving_atom": 110}, {"atoms": "Ge2–H5", "group": "H", "length_ang": 1.547, "bond_order": 0.93, "charge": -0.11, "angle_from_the_leaving_atom": 113}, {"atoms": "Ge2–H6", "group": "H", "length_ang": 1.54, "bond_order": 0.95, "charge": -0.1, "angle_from_the_leaving_atom": 115}], "highest_filled_eV": -9.3, "lowest_empty_eV": 0.994}, "etchant_with_its_waters": {"molecules": "HO₂⁻ + 3 H₂O", "highest_filled_eV": -8.871, "imaginary_modes_counted_as_real_per_cm": ["54i"]}}, "mechanism": "oxidation in one step", "lowest_path_found": [{"point": "the reactants' complex", "molecules": "GeSnH₅O⁻ + H₂O₂ + 3 H₂O", "free_energy_at_25_C_kJ_per_mol": {"ωB97M-V": 29.2, "PBE0-D3(BJ)": 21.5, "r²SCAN-D4": 17.7, "LC-ωPBE-D3(BJ)": 28.5, "ωB97M-V in C-PCM": 18.9}, "energy_without_thermal_terms_by_ωB97M-V_kJ_per_mol": -38.9, "centre": "Ge2", "centre's_charge": 0.59, "centre's_neighbours": [{"atoms": "Ge2–Sn3", "group": "SnH₃, which leaves", "length_ang": 2.626, "bond_order": 0.94, "charge": 0.49}, {"atoms": "Ge2–O1", "group": "O", "length_ang": 1.783, "bond_order": 0.86, "charge": -0.95, "hydrogen_bonds_accepted": 3, "angle_from_the_leaving_atom": 111}, {"atoms": "Ge2–H10", "group": "H", "length_ang": 1.553, "bond_order": 0.92, "charge": -0.13, "angle_from_the_leaving_atom": 110}, {"atoms": "Ge2–H11", "group": "H", "length_ang": 1.554, "bond_order": 0.92, "charge": -0.13, "angle_from_the_leaving_atom": 110}], "imaginary_modes_counted_as_real_per_cm": ["24i"]}, {"point": "saddle 1", "what": "Between the two ends of its descents, Ge2–O4 forms, Sn3–O4 forms, Ge2–Sn3 breaks, O4–O5 breaks and H9 moves from O1 to O5.", "unstable_mode_per_cm": "439i", "that_mode_mostly_changes": ["O4–O5", "Sn3–O4"], "free_energy_at_25_C_kJ_per_mol": {"ωB97M-V": 81.6, "PBE0-D3(BJ)": 68.0, "r²SCAN-D4": 38.4, "LC-ωPBE-D3(BJ)": 108.0, "ωB97M-V in C-PCM": 60.7}, "energy_without_thermal_terms_by_ωB97M-V_kJ_per_mol": 16.3, "centre": "Ge2", "centre's_charge": 0.85, "centre's_neighbours": [{"atoms": "Ge2–Sn3", "group": "SnH₃(O), which leaves", "length_ang": 2.838, "bond_order": 0.62, "charge": 0.34}, {"atoms": "Ge2–O1", "group": "OH", "length_ang": 1.894, "bond_order": 0.59, "charge": -0.89, "hydrogen_bonds_accepted": 1, "angle_from_the_leaving_atom": 156}, {"atoms": "Ge2–O4", "group": "O(O)(Sn)", "length_ang": 1.908, "bond_order": 0.58, "charge": -0.54, "hydrogen_bonds_accepted": 1, "angle_from_the_leaving_atom": 66}, {"atoms": "Ge2–H10", "group": "H", "length_ang": 1.55, "bond_order": 0.88, "charge": -0.14, "angle_from_the_leaving_atom": 94}, {"atoms": "Ge2–H11", "group": "H", "length_ang": 1.545, "bond_order": 0.9, "charge": -0.13, "angle_from_the_leaving_atom": 96}], "other_changing_bonds": [{"atoms": "Sn3–O4", "length_ang": 2.713, "bond_order": 0.17}, {"atoms": "O4–O5", "length_ang": 1.63, "bond_order": 0.81}], "other_imaginary_modes_counted_as_real_per_cm": ["9i"]}, {"point": "the products' complex", "molecules": "GeSnH₅O₂⁻ + 4 H₂O", "free_energy_at_25_C_kJ_per_mol": {"ωB97M-V": -322.7, "PBE0-D3(BJ)": -312.5, "r²SCAN-D4": -327.8, "LC-ωPBE-D3(BJ)": -321.5, "ωB97M-V in C-PCM": -322.4}, "energy_without_thermal_terms_by_ωB97M-V_kJ_per_mol": -395.9, "centre": "Ge2", "centre's_charge": 1.12, "centre's_neighbours": [{"atoms": "Ge2–Sn3", "group": "SnH₃(O), which leaves", "length_ang": 3.455, "bond_order": 0, "charge": 1.04}, {"atoms": "Ge2–O1", "group": "O", "length_ang": 1.748, "bond_order": 0.97, "charge": -1.02, "hydrogen_bonds_accepted": 2}, {"atoms": "Ge2–O4", "group": "O(Sn)", "length_ang": 1.829, "bond_order": 0.69, "charge": -0.97, "hydrogen_bonds_accepted": 2}, {"atoms": "Ge2–H10", "group": "H", "length_ang": 1.548, "bond_order": 0.88, "charge": -0.15}, {"atoms": "Ge2–H11", "group": "H", "length_ang": 1.549, "bond_order": 0.88, "charge": -0.15}]}], "barrier": {"at_25_C_kJ_per_mol": {"ωB97M-V": 81.6, "PBE0-D3(BJ)": 68.0, "r²SCAN-D4": 38.4, "LC-ωPBE-D3(BJ)": 108.0, "ωB97M-V in C-PCM": 60.7}, "range_over_the_methods_kJ_per_mol": 69.6, "that_range_as_percent_of_ωB97M-V's_barrier": 85, "by_ωB97M-V_it_runs": "from the separate reactants to saddle 1", "its_parts_by_ωB97M-V_kJ_per_mol": {"energy_in_a_vacuum": -76.6, "the_continuum": 92.9, "zero_point_energy": 7.5, "thermal_enthalpy": -2.8, "minus_T_times_entropy": 60.6}, "the_same_rise_by_the_structures'_B3LYP-D4_kJ_per_mol": 73.7}, "rates": [{"celsius": 25, "barrier_by_ωB97M-V_kJ_per_mol": 81.6, "log10_of_the_rate_per_second_with_1_mol_per_L_of_etchant": {"ωB97M-V": -1.5, "PBE0-D3(BJ)": 0.9, "r²SCAN-D4": 6.1, "LC-ωPBE-D3(BJ)": -6.1, "ωB97M-V in C-PCM": 2.2}, "log10_of_the_dilute_rate_constant_from_the_separate_reactants_by_ωB97M-V_L_per_mol_s": -1.5}, {"celsius": 80, "barrier_by_ωB97M-V_kJ_per_mol": 92.4, "log10_of_the_rate_per_second_with_1_mol_per_L_of_etchant": {"ωB97M-V": -0.8, "PBE0-D3(BJ)": 1.2, "r²SCAN-D4": 5.6, "LC-ωPBE-D3(BJ)": -4.7, "ωB97M-V in C-PCM": 2.3}}], "another_path": {"mechanism": "oxidation in several steps", "points": ["the reactants' complex", {"point": "held point 1", "what": "No lower saddle was found for this part, in which Ge2–O4 forms. In its place this is the structure relaxed with Ge2–O4 held apart, from which DFT falls to the bonded side when it's let go.", "force_left_on_that_bond_eV_per_ang": 0.09, "free_energy_at_25_C_kJ_per_mol": {"ωB97M-V": 40.3, "PBE0-D3(BJ)": 40.9, "r²SCAN-D4": 39.3, "LC-ωPBE-D3(BJ)": 42.3, "ωB97M-V in C-PCM": 41.3}, "energy_without_thermal_terms_by_ωB97M-V_kJ_per_mol": -20.8, "centre": "Ge2", "centre's_charge": 0.59, "centre's_neighbours": [{"atoms": "Ge2–Sn3", "group": "SnH₃, which leaves", "length_ang": 2.614, "bond_order": 0.94, "charge": 0.56}, {"atoms": "Ge2–O1", "group": "OH", "length_ang": 1.842, "bond_order": 0.73, "charge": -0.9, "hydrogen_bonds_accepted": 0, "angle_from_the_leaving_atom": 111}, {"atoms": "Ge2–O4", "group": "O(O)", "length_ang": 3.457, "bond_order": 0, "charge": -0.57, "hydrogen_bonds_accepted": 2, "angle_from_the_leaving_atom": 58}, {"atoms": "Ge2–H10", "group": "H", "length_ang": 1.548, "bond_order": 0.93, "charge": -0.11, "angle_from_the_leaving_atom": 114}, {"atoms": "Ge2–H11", "group": "H", "length_ang": 1.54, "bond_order": 0.95, "charge": -0.1, "angle_from_the_leaving_atom": 114}]}, {"point": "intermediate 1", "what": "an adduct", "molecules": "GeSnH₇O₃⁻ + 3 H₂O", "free_energy_at_25_C_kJ_per_mol": {"ωB97M-V": 28.9, "PBE0-D3(BJ)": 32.6, "r²SCAN-D4": 24.5, "LC-ωPBE-D3(BJ)": 36.5, "ωB97M-V in C-PCM": 20.6}, "energy_without_thermal_terms_by_ωB97M-V_kJ_per_mol": -45.0, "centre": "Ge2", "centre's_charge": 0.6, "centre's_neighbours": [{"atoms": "Ge2–Sn3", "group": "SnH₃, which leaves", "length_ang": 2.628, "bond_order": 0.91, "charge": 0.48}, {"atoms": "Ge2–O1", "group": "OH", "length_ang": 1.989, "bond_order": 0.49, "charge": -0.91, "hydrogen_bonds_accepted": 1, "angle_from_the_leaving_atom": 95}, {"atoms": "Ge2–O4", "group": "O(O)", "length_ang": 2.113, "bond_order": 0.37, "charge": -0.55, "hydrogen_bonds_accepted": 1, "angle_from_the_leaving_atom": 84}, {"atoms": "Ge2–H10", "group": "H", "length_ang": 1.543, "bond_order": 0.92, "charge": -0.12, "angle_from_the_leaving_atom": 124}, {"atoms": "Ge2–H11", "group": "H", "length_ang": 1.545, "bond_order": 0.93, "charge": -0.12, "angle_from_the_leaving_atom": 119}]}, {"point": "saddle 2", "what": "Between the two ends of its descents, Sn3–O4 forms, Ge2–Sn3 breaks and O4–O5 breaks.", "unstable_mode_per_cm": "491i", "that_mode_mostly_changes": ["O4–O5", "Sn3–O4"], "free_energy_at_25_C_kJ_per_mol": {"ωB97M-V": 89.7, "PBE0-D3(BJ)": 72.5, "r²SCAN-D4": 38.5, "LC-ωPBE-D3(BJ)": 118.4, "ωB97M-V in C-PCM": 71.9}, "energy_without_thermal_terms_by_ωB97M-V_kJ_per_mol": 22.7, "centre": "Ge2", "centre's_charge": 0.85, "centre's_neighbours": [{"atoms": "Ge2–Sn3", "group": "SnH₃(O), which leaves", "length_ang": 2.851, "bond_order": 0.59, "charge": 0.37}, {"atoms": "Ge2–O1", "group": "OH", "length_ang": 1.92, "bond_order": 0.54, "charge": -0.85, "hydrogen_bonds_accepted": 2, "angle_from_the_leaving_atom": 155}, {"atoms": "Ge2–O4", "group": "O(O)(Sn)", "length_ang": 1.876, "bond_order": 0.63, "charge": -0.56, "hydrogen_bonds_accepted": 1, "angle_from_the_leaving_atom": 65}, {"atoms": "Ge2–H10", "group": "H", "length_ang": 1.541, "bond_order": 0.89, "charge": -0.13, "angle_from_the_leaving_atom": 96}, {"atoms": "Ge2–H11", "group": "H", "length_ang": 1.543, "bond_order": 0.9, "charge": -0.12, "angle_from_the_leaving_atom": 96}], "other_changing_bonds": [{"atoms": "Sn3–O4", "length_ang": 2.668, "bond_order": 0.2}, {"atoms": "O4–O5", "length_ang": 1.689, "bond_order": 0.76}]}, "the products' complex"], "barrier_at_25_C_kJ_per_mol": {"ωB97M-V": 89.7, "PBE0-D3(BJ)": 72.5, "r²SCAN-D4": 39.3, "LC-ωPBE-D3(BJ)": 118.4, "ωB97M-V in C-PCM": 71.9}}, "net_reaction": {"about": "That bond's reaction with the neutral reagent, between separate molecules in the continuum with no explicit water, each at 1 mol/L but for water, which is pure. The path's own products may differ from these, as by taking up water. Against eight measured equilibria, ωB97M-V's net reactions are 28 kJ/mol (109%) too favourable for the four in which HF replaces a borate's OH, and 6 (47%) off on average for the rest.", "smiles": "OO + [OH][GeH2][SnH3] >> O + [OH][GeH2][O][SnH3]", "free_energy_at_25_C_kJ_per_mol": {"ωB97M-V": -358.6, "PBE0-D3(BJ)": -341.7, "r²SCAN-D4": -354.9, "LC-ωPBE-D3(BJ)": -359.0, "CCSD(T)": -371.2, "ωB97M-V in C-PCM": -353.1}, "energy_without_thermal_terms_by_ωB97M-V_kJ_per_mol": -371.7}, "starts_in_the_search": 7805, "series": ["MH₂(OH)–M′H₃, in which what changes is the elements M and M′", "GeH₂(OH)–SnH₃ with each etchant"], "structures_ang": {"the separate cluster": ["O -2.188 -0.369 0.430", "Ge -0.466 -1.012 0.365", "Sn 1.177 0.925 -0.275", "H -2.415 0.097 -0.390", "H -0.464 -2.180 -0.650", "H -0.284 -1.564 1.792", "H 0.650 1.684 -1.721", "H 2.761 0.315 -0.523", "H 1.230 2.103 0.971"], "the reactants' complex": ["O 0.286 -1.020 0.762", "Ge 0.994 -1.377 -0.835", "Sn 0.781 0.676 -2.458", "O -2.567 -0.449 -0.480", "O -2.252 -1.010 0.817", "O 1.428 -2.155 2.834", "O 0.379 1.483 1.418", "O -1.820 2.124 -0.024", "H -2.342 0.514 -0.360", "H 0.274 -2.610 -1.446", "H 2.491 -1.750 -0.645", "H 1.235 2.155 -1.706", "H -0.819 0.889 -3.055", "H 1.798 0.492 -3.839", "H -1.213 -1.053 0.795", "H 2.252 -1.666 2.974", "H 1.006 -1.721 2.026", "H 0.380 0.489 1.183", "H 0.204 1.521 2.370", "H -1.495 2.512 -0.850", "H -1.002 1.957 0.518"], "saddle 1": ["O -0.432 2.179 -0.268", "Ge 0.964 1.138 0.475", "Sn 2.698 -1.099 0.690", "O 1.028 0.066 -1.103", "O 0.145 0.574 -2.376", "O -0.668 -2.093 -0.798", "O -3.093 -1.143 0.239", "O -2.796 1.579 0.816", "H -0.491 1.922 -1.212", "H 0.210 0.818 1.790", "H 2.061 2.218 0.602", "H 4.066 -1.263 -0.373", "H 3.459 -1.001 2.266", "H 2.026 -2.706 0.708", "H 0.869 0.929 -2.921", "H -0.047 -1.333 -0.908", "H -0.213 -2.674 -0.170", "H -2.225 -1.451 -0.105", "H -2.964 -0.190 0.452", "H -1.907 1.821 0.425", "H -2.691 1.709 1.770"], "the products' complex": ["O -1.036 1.666 0.180", "Ge 0.349 1.209 1.144", "Sn 2.469 -1.514 1.302", "O 0.875 -0.459 0.606", "O -0.751 1.746 -2.391", "O -1.362 -2.083 0.509", "O 0.836 -0.551 -2.162", "O -3.096 0.089 0.149", "H -0.841 1.760 -1.373", "H -0.001 1.084 2.647", "H 1.563 2.140 0.904", "H 2.191 -1.718 2.974", "H 2.365 -2.951 0.392", "H 3.840 -0.558 0.953", "H -0.245 2.541 -2.613", "H -0.536 -1.544 0.542", "H -2.060 -1.403 0.367", "H 0.866 -0.556 -1.175", "H 0.300 0.250 -2.362", "H -3.431 0.132 -0.759", "H -2.294 0.720 0.165"], "held point 1": ["O 1.500 3.942 -0.680", "Ge 0.846 2.246 -0.974", "Sn 0.741 0.899 1.264", "O -0.626 -0.875 -0.760", "O -2.038 -0.543 -0.581", "O -1.384 -2.168 2.901", "O -0.151 -0.594 -3.317", "O -0.444 -3.101 0.500", "H 2.330 3.914 -0.180", "H 1.761 1.602 -2.042", "H -0.531 2.551 -1.593", "H 1.419 1.897 2.509", "H 1.665 -0.542 1.248", "H -0.878 0.599 1.763", "H -2.032 -0.042 0.255", "H -1.269 -1.209 2.812", "H -1.030 -2.529 2.048", "H -0.337 -0.685 -2.325", "H 0.443 0.168 -3.384", "H -0.484 -2.221 -0.032", "H 0.499 -3.310 0.569"], "intermediate 1": ["O 2.055 -1.000 -1.241", "Ge 0.453 -1.382 -0.127", "Sn 1.112 0.291 1.789", "O -1.328 -1.597 0.991", "O -2.237 -2.529 0.332", "O 1.737 1.620 -1.619", "O -1.026 2.164 -1.420", "O -2.487 0.775 0.562", "H 2.868 -1.175 -0.743", "H -0.444 -1.012 -1.327", "H 0.747 -2.888 0.052", "H 2.814 0.570 1.756", "H 0.743 -0.301 3.365", "H 0.361 1.831 1.655", "H -2.483 -2.062 -0.488", "H 2.172 2.058 -0.873", "H 1.918 0.643 -1.481", "H -1.461 1.631 -0.718", "H -0.078 1.905 -1.418", "H -3.361 0.575 0.196", "H -2.076 -0.118 0.758"], "saddle 2": ["O 0.316 2.171 -0.267", "Ge 1.278 0.661 0.427", "Sn 2.337 -1.985 0.363", "O 0.900 -0.308 -1.134", "O 0.018 0.496 -2.329", "O -2.222 2.341 0.570", "O -1.316 -1.889 -0.679", "O -2.801 -0.343 1.142", "H 0.875 2.961 -0.308", "H 0.399 0.451 1.676", "H 2.636 1.367 0.623", "H 3.470 -2.423 -0.880", "H 3.273 -2.202 1.829", "H 1.235 -3.329 0.405", "H -0.035 1.344 -1.831", "H -2.747 2.632 -0.191", "H -1.280 2.337 0.246", "H -0.521 -1.334 -0.869", "H -0.950 -2.661 -0.219", "H -2.277 -0.879 0.505", "H -2.590 0.592 0.921"]}, "run_times": ["search by a learned potential (OrbMol-v2) plus a model of solvation, 2 runs (12 to 21 atoms): 329 to 1,336 s each on 16 vCPUs (AMD EPYC).", "convergence of saddles, with the descents to their ends, by B3LYP-D4 in C-PCM water, in PySCF, 3 runs (21 atoms): 347 to 647 s each on 8 vCPUs (AMD EPYC).", "relaxation of the lowest candidates by B3LYP-D4 in C-PCM water, in PySCF, 3 runs (21 atoms): 252 to 342 s each on 8 vCPUs (AMD EPYC).", "vibrations by B3LYP-D4 in C-PCM water, in PySCF, 6 runs (21 atoms): 397 to 570 s each on 16 vCPUs (AMD EPYC, Intel Xeon).", "search by a learned potential (OrbMol-v2) plus a model of solvation, 4 runs (3 to 10 atoms): 10 to 175 s each on 4 vCPUs (AMD EPYC).", "relaxation of the lowest candidates by B3LYP-D4 in C-PCM water, in PySCF, 5 runs (3 to 12 atoms): 17 to 174 s each on 4 vCPUs (AMD EPYC).", "vibrations by B3LYP-D4 in C-PCM water, in PySCF, 5 runs (3 to 12 atoms): 7 to 170 s each on 4 vCPUs (AMD EPYC).", "def2-TZVPD single points in PySCF, in four functionals in SMD water, and in ωB97M-V also in C-PCM and a vacuum, 11 runs (3 to 21 atoms): 18 to 677 s each on 4 vCPUs (AMD EPYC, Intel Xeon)."]}